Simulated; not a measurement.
{"formula": "C6H3ONCl4", "space_group": "P-1", "property": "electric field gradients and quadrupole couplings", "method": {"name": "r²SCAN+rVV10", "program": "dft", "known_error": "In our tests on 74 crystals, 83 quadrupole couplings of various elements lay typically 10% from the measured ones, and within 25% four times in five, though small ones can be far off."}, "notes": ["The gradients are for atoms at rest. Vzz is the tensor's principal value of largest size. A coupling is the size of eQVzz/h, for the isotope's tabulated quadrupole moment Q (Stone, IAEA, INDC(NDS)-0833, 2021). A site's number counts its element's sites in the structure's order.", "Our tests had no ²H, and no ¹⁴N in a molecule. Where water or a CH₃, NH₃ or NH₄ group turns, a measured coupling is an average, and can be far smaller.", "The remaining notes are on the crystal's structure and ground state.", "In a crystal of molecules, the gap in r²SCAN+rVV10 was typically 35 to 45% narrower than by G₀W₀ in our tests."], "structure": {"cell": {"a": 6.058, "b": 8.427, "c": 9.099, "alpha": 91.36, "beta": 106.98, "gamma": 96.35}, "sites": [["C", "2i", 0.0091, 0.1028, 0.2485], ["C", "2i", 0.091, 0.9561, 0.2845], ["C", "2i", 0.1116, 0.1711, 0.1423], ["C", "2i", 0.2437, 0.9364, 0.1977], ["C", "2i", 0.3899, 0.6652, 0.2773], ["C", "2i", 0.3797, 0.8137, 0.1774], ["H", "2i", 0.0448, 0.8751, 0.3635], ["H", "2i", 0.0927, 0.2832, 0.0883], ["H", "2i", 0.3516, 0.0886, 0.0417], ["O", "2i", 0.4949, 0.8219, 0.0869], ["N", "2i", 0.2509, 0.0695, 0.1134], ["Cl", "2i", 0.1076, 0.5798, 0.277], ["Cl", "2i", 0.1862, 0.8137, 0.6798], ["Cl", "2i", 0.4376, 0.2656, 0.5326], ["Cl", "2i", 0.476, 0.4825, 0.7938]], "relaxed_in": "r²SCAN+rVV10", "starting_structure": "a measured one from the Crystallography Open Database"}, "values": {"sites": {"C1": {"Vzz_1e21_V_per_m2": 2.86, "asymmetry": 0.6}, "C2": {"Vzz_1e21_V_per_m2": 2.08, "asymmetry": 0.46}, "C3": {"Vzz_1e21_V_per_m2": -2.19, "asymmetry": 0.33}, "C4": {"Vzz_1e21_V_per_m2": 1.9, "asymmetry": 0.47}, "C5": {"Vzz_1e21_V_per_m2": -2.88, "asymmetry": 0.07}, "C6": {"Vzz_1e21_V_per_m2": 3.53, "asymmetry": 0.38}, "H1": {"Vzz_1e21_V_per_m2": 2.95, "asymmetry": 0.07, "isotope": "2H", "quadrupole_coupling_size_MHz": 0.204, "highest_NQR_line_MHz": 0.157}, "H2": {"Vzz_1e21_V_per_m2": 2.94, "asymmetry": 0.08, "isotope": "2H", "quadrupole_coupling_size_MHz": 0.203, "highest_NQR_line_MHz": 0.157}, "H3": {"Vzz_1e21_V_per_m2": 3.08, "asymmetry": 0.14, "isotope": "2H", "quadrupole_coupling_size_MHz": 0.213, "highest_NQR_line_MHz": 0.167}, "O": {"Vzz_1e21_V_per_m2": -16.1, "asymmetry": 0.01, "isotope": "17O", "quadrupole_coupling_size_MHz": 9.99, "highest_NQR_line_MHz": 3.0}, "N": {"Vzz_1e21_V_per_m2": -4.11, "asymmetry": 0.55, "isotope": "14N", "quadrupole_coupling_size_MHz": 2.03, "highest_NQR_line_MHz": 1.8}, "Cl1": {"Vzz_1e21_V_per_m2": 39.2, "asymmetry": 0.07, "Vzz_axis": "towards a neighbouring C", "isotope": "35Cl", "quadrupole_coupling_size_MHz": 77.5, "highest_NQR_line_MHz": 38.8}, "Cl2": {"Vzz_1e21_V_per_m2": 36.5, "asymmetry": 0.06, "Vzz_axis": "towards a neighbouring C", "isotope": "35Cl", "quadrupole_coupling_size_MHz": 72.1, "highest_NQR_line_MHz": 36.1}, "Cl3": {"Vzz_1e21_V_per_m2": 39.2, "asymmetry": 0.04, "Vzz_axis": "towards a neighbouring C", "isotope": "35Cl", "quadrupole_coupling_size_MHz": 77.4, "highest_NQR_line_MHz": 38.7}, "Cl4": {"Vzz_1e21_V_per_m2": 39.8, "asymmetry": 0.06, "Vzz_axis": "towards a neighbouring C", "isotope": "35Cl", "quadrupole_coupling_size_MHz": 78.6, "highest_NQR_line_MHz": 39.3}}}, "ground_state": {"method": "r²SCAN+rVV10", "program": "dft", "energy_above_hull_meV_per_atom": 235, "magnetic_order": "none"}, "notes_on_the_results": {"notes": ["By Löwdin's projections, Cl1's p orbital along the axis of Vzz holds 1.23 electrons, and the two across it 1.94 each on average; Cl3's p orbital along the axis of Vzz holds 1.22 electrons, and the two across it 1.94 each on average; Cl4's p orbital along the axis of Vzz holds 1.22 electrons, and the two across it 1.94 each on average. These counts move charge from anions to cations, so they compare only between sites with like neighbours, and to about 0.03 electron. In our tests such counts followed large changes of a gradient, but not always those of about 10%."]}, "run_times": {"this_property": ["r²SCAN+rVV10 single point with electric field gradients (30 atoms, 96 k-points): 23 s on 16 vCPUs (Intel Xeon).", "r²SCAN+rVV10 single point (30 atoms, 96 k-points): 41 s on 16 vCPUs (Intel Xeon).", "Together these used 17 vCPU-minutes."]}}